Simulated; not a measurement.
{"formula": "Rb2Tl2RhO6", "space_group": "C2/m", "property": "plasma frequency and Fermi velocity", "method": {"name": "r²SCAN", "program": "The DFT code and BoltzTraP2 26.3.1", "known_error": "In our tests on 28 metals, its plasma frequencies missed the measured ones by 13% in the median and were mostly too high, most of all in the magnets Fe and FeSn, at 1.7 and 2.6 times the measured."}, "notes": ["BoltzTraP2 interpolated the bands from 889 irreducible k-points. The sums over the Fermi surface are at 300 K, without spin–orbit coupling. The plasma frequency is Drude's, unscreened. All electrons are taken to have one mean free path λ, which isn't calculated. Correlations that make electrons heavier are left out.", "These are the figures of the magnetic order that is given, and can change much with that order.", "The remaining notes are on the crystal's structure and ground state.", "Without a U, r²SCAN can turn an insulating oxide or halide with moments into a metal.", "The magnetic orders were compared without spin–orbit coupling, which is strong on Rh, and can change which is lowest.", "r²SCAN can give a metal moments that are too large, or that the real one lacks, and can choose the wrong order."], "caution": "The crystal's structure or ground state is in some doubt; see the notes after the results.", "values": {"plasma_frequency_eV": 1.21, "rms_fermi_velocity_1e5_m_per_s": 1.65, "resistivity_times_mean_free_path_1e-16_ohm_m2": 62.6, "lowest_plasma_frequency_eV": 0.24, "highest_plasma_frequency_eV": 1.5, "resistivity_times_mean_free_path_along_best_axis_1e-16_ohm_m2": 40.6, "resistivity_times_mean_free_path_along_worst_axis_1e-16_ohm_m2": 978, "spin_polarisation_of_current_percent": -100}, "structure": {"cell": {"a": 5.83, "b": 9.904, "c": 6.724, "beta": 107.05}, "sites": [["Rb", "4g", 0, 0.1704, 0], ["Tl", "4h", 0, 0.3354, 0.5], ["Rh", "2c", 0, 0, 0.5], ["O", "4i", 0.2316, 0, 0.3321], ["O", "8j", 0.2022, 0.1466, 0.6681]], "relaxed_in": "r²SCAN", "starting_structure": "a calculated one from the Alexandria database"}, "ground_state": {"method": "r²SCAN", "program": "dft", "energy_above_hull_meV_per_atom": 3, "magnetic_order": "ferromagnetic", "kind_of_order_is_decided_in_this_method": false}, "notes_on_the_results": {"notes": ["The plasma frequency is 1.50 eV along a, 1.44 along b and 0.24 normal to the ab plane, with a root mean square of 1.21.", "The resistivity times λ is 40.6 × 10⁻¹⁶ Ω m² along a, 45.0 along b and 978 normal to the ab plane, with a harmonic mean of 62.6.", "The mean plasma frequency is 0.00 eV for the majority spin and 1.21 eV for the minority spin, which add in squares. In these sums the two spins have 0.00 and 0.34 states per eV and atom. With one relaxation time, the current's spin polarisation is 100%, in favour of the minority spin.", "The remaining notes are on the crystal's structure and ground state.", "The magnetic order is undecided, since the lowest states are too close to rank with confidence.", "The ground state's Fermi level lies about 0.4 eV below a gap of about 0.8 eV, with 1 hole between them for every 11 atoms."]}, "run_times": {"this_property": ["r²SCAN single point with band energies, 5 runs (11 atoms, 504 k-points, spin-polarised): from 38 s (bands at 320 k-points) to 2.5 min (bands at 889 k-points) on 16 vCPUs (Intel Xeon), summing to 8.3 min.", "BoltzTraP2, band interpolation and Boltzmann transport, 3 runs (11 atoms, 5 bands): from 3 s (336 irreducible k-points) to 4 s (889 irreducible k-points) on 4 vCPUs (AMD EPYC), summing to 11 s.", "Together these used 2.2 vCPU-hours."]}}